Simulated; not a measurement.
{"formula": "SnGeF6", "space_group": "C2/c", "property": "Bader charges", "method": {"name": "r²SCAN, with Bader's analysis of the density", "program": "our DFT code", "known_error": "In our tests on over 100 crystals, our DFT code's and VASP's mean charges of an element differed by 0.01 e in the median, and by about 0.3 e at most, in perchlorates, where our DFT code's match a calculation with all the electrons."}, "notes": ["A Bader charge is not an oxidation state: in a salt it's usually smaller, and in an alloy it also counts how the atoms share the space.", "Our own script averages the atoms' charges, and gives any maximum of the density on a bond between two like atoms of a non-metal or metalloid to those atoms.", "The values leave out spin–orbit coupling.", "The remaining notes are on the crystal's structure and ground state.", "The gap of a halide in r²SCAN is typically 25 to 35% too narrow, by our tests."], "structure": {"cell": {"a": 9.547, "b": 4.947, "c": 9.565, "beta": 103.26}, "sites": [["Sn", "4e", 0, 0.2384, 0.25], ["Ge", "4c", 0.25, 0.25, 0], ["F", "8f", 0.09, 0.4067, 0.8837], ["F", "8f", 0.1474, 0.0438, 0.5096], ["F", "8f", 0.1977, 0.3847, 0.1568]], "relaxed_in": "r²SCAN", "starting_structure": "a calculated one from the Alexandria database"}, "values": {"mean_charges_e": {"Sn": 1.71, "Ge": 2.8, "F": -0.75}, "mean_basin_volumes_Å3": {"Sn": 20.7, "Ge": 5.5, "F": 14.0}}, "ground_state": {"method": "r²SCAN", "program": "our DFT code", "energy_above_hull_meV_per_atom": 0, "magnetic_order": "none"}, "run_times": {"this_property": ["Our DFT code, r²SCAN single point with Bader charges (16 atoms, 200 k-points): 9 s on 16 vCPUs (AMD EPYC)."]}}